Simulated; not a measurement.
{"formula": "ScCoNiSn", "space_group": "F-43m", "property": "Bader charges", "method": {"name": "r²SCAN, with Bader's analysis of the density", "program": "our DFT code", "known_error": "In our tests on over 100 crystals, our DFT code's and VASP's mean charges of an element differed by 0.01 e in the median, and by about 0.3 e at most, in perchlorates, where our DFT code's match a calculation with all the electrons."}, "notes": ["A Bader charge is not an oxidation state: in a salt it's usually smaller, and in an alloy it also counts how the atoms share the space.", "Our own script averages the atoms' charges, and gives any maximum of the density on a bond between two like atoms of a non-metal or metalloid to those atoms.", "Electrons between the atoms, as in an electride, count as an atom's unless the density has a maximum there.", "The values leave out spin–orbit coupling.", "The remaining notes are on the crystal's structure and ground state.", "r²SCAN puts the magnetic metals Cr, Fe and Co too low in energy beside many of their compounds, so one that has been made can seem unstable, most of all where that element is among its competing phases.", "r²SCAN can give a metal moments that are too large, or that the real one lacks, and can choose the wrong order."], "structure": {"cell": {"a": 6.241}, "sites": [["Sc", "4a", 0, 0, 0], ["Co", "4c", 0.25, 0.25, 0.25], ["Ni", "4d", 0.75, 0.75, 0.75], ["Sn", "4b", 0.5, 0.5, 0.5]], "relaxed_in": "r²SCAN", "starting_structure": "a calculated one from the Materials Project"}, "values": {"mean_charges_e": {"Sc": 1.48, "Co": -0.5, "Ni": -0.73, "Sn": -0.25}, "mean_basin_volumes_Å3": {"Sc": 10.2, "Co": 15.1, "Ni": 15.5, "Sn": 20.0}}, "ground_state": {"method": "r²SCAN", "program": "our DFT code", "energy_above_hull_meV_per_atom": 22, "magnetic_order": "ferromagnetic"}, "run_times": {"this_property": ["Our DFT code, r²SCAN single point with Bader charges (4 atoms, 15×15×15 k-mesh, spin-polarised): 68 s on 4 vCPUs (AMD EPYC)."]}}